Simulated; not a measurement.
{"formula": "Zr2IrSi2", "space_group": "C2/m", "property": "optical response and colour of a metal", "method": {"name": "r²SCAN", "program": "dft", "known_error": "In our tests on 21 metals, its reflectance near 633 nm missed the measured one by 4 percentage points in the median, but by 19 to 28 in copper, TiN and AuAl₂, and in an earlier test by 38 in VN."}, "notes": ["The spectrum is that of independent particles, without local fields or spin–orbit coupling. The free electrons' damping isn't calculated, but taken as 0.1 eV. The transitions between bands are smeared by 0.1 eV, and their lifetimes, which would smooth peaks and dips, are left out.", "A reflectance is a flat surface's at normal incidence, and the colour is that of its mirror reflection in daylight. They and ε are means over polarisations. The film is free-standing and has that mean ε, and the sunlight is AM1.5G. The sphere is far smaller than the wavelength, and a value for a range is a mean over photon energy.", "The lowest plasmon is taken as the first energy at which ε₁ rises through zero with an ε₂ under 2, or under 5 if that zero is sharp. The strongest peak of energy loss can lie far higher. Over 8 eV ε₁ often grazes zero, so the plasmon can be many eV wide, and another zero could have counted. Its energy hasn't been tested against measurement."], "values": {"unscreened_plasma_energy_of_free_electrons_eV": 2.84, "least_unscreened_plasma_energy_over_polarisations_eV": 2.4, "polarisation_of_plasmon_and_onset": "in the direction in which the crystal conducts best", "lowest_plasmon_eV": 19.13, "interband_onset_eV": null, "reflectance_percent": {"450 nm": 48, "550 nm": 48, "633 nm": 51, "650 nm": 50}, "permittivity_at_633_nm": {"ε1": 8.1, "ε2": 21}, "interband_ε2": {"0.5 eV": 47, "0.75 eV": 27, "1 eV": 23, "1.25 eV": 22, "1.5 eV": 21, "2 eV": 21, "3 eV": 15, "5 eV": 10}, "colour_CIELAB": {"L*": 75, "a*": 2, "b*": 1, "C*": 2}, "sunlight_absorbed_by_an_opaque_piece_percent": 49, "daylight_through_a_10_nm_film_percent": 23, "width_of_hyperbolic_range_eV": 0.0, "absorption_of_a_small_sphere_in_water_um2_per_um3": {"400 to 700 nm": 12, "700 to 1350 nm": 4.8}, "mean_interband_ε2_from_800_to_2500_nm": 25}, "structure": {"cell": {"a": 10.171, "b": 3.982, "c": 9.515, "beta": 118.63}, "sites": [["Zr", "4i", 0.0097, 0, 0.182], ["Zr", "4i", 0.1847, 0, 0.6019], ["Ir", "4i", 0.2775, 0, 0.1302], ["Si", "4i", 0.3655, 0, 0.9315], ["Si", "4i", 0.4812, 0, 0.6198]], "relaxed_in": "r²SCAN", "starting_structure": "a calculated one from the Alexandria database"}, "ground_state": {"method": "r²SCAN", "program": "dft", "energy_above_hull_meV_per_atom": 38, "magnetic_order": "none"}, "notes_on_the_results": {"notes": ["The free electrons' plasma energy is 2.84 eV (3.3 along a, 2.7 along b and 2.4 perpendicular to the ab plane). The plasmon is given for light polarised in the direction in which the crystal conducts best. That polarisation's ε₁ first rises through zero at 0.77 eV, but with an ε₂ of 29 that is too damped to count as a plasmon. The lowest zero that is sharp, or has little loss, is the plasmon at 19.13 eV.", "For light polarised in the direction in which the crystal conducts best, the ε₂ of the transitions between bands is already over 1 at 0.3 eV, the lowest energy that is looked at, so no onset is given. A clear window, in which it stays under 1 just above the plasmon, is looked for only where the plasmon lies under 5 eV.", "At 633 nm, depending on the polarisation, the reflectance runs from 49 to 52%, a contrast of 3 points.", "The absorption of a small sphere of it in water has no strong, clear peak between 0.5 and 5 eV, but rises to 41 μm² per μm³ by 5 eV. The sphere's plasmon needs ε₁ near −3.5 and a small ε₂.", "From 5.71 eV to 6.51 eV, ε₁ is negative for one polarisation and positive for another, and that is the widest of several such stretches. But to count as hyperbolic it has to be larger in size than ε₂ in both, and no such range is 0.05 eV wide. Within that stretch it comes nearest at 6.37 eV, where ε is −1.0 + 10i at 57° from c and 0.96 + 10i at 28° from a.", "The remaining notes are on the crystal's structure and ground state.", "Another structure of this formula, one from Alexandria in space group P4/mbm, lies 25 meV per atom below the crystal."]}, "run_times": {"this_property": ["r²SCAN single point with independent-particle optics (10 atoms, 432 k-points, 216-point k-mesh for the optics, 132 bands, k·p interpolation between the k-points): 56 s on 16 vCPUs (Intel Xeon)."]}}